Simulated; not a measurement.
{"formula": "Cu2VS4", "space_group": "P-42m", "property": "relaxed structure and formation energy", "method": {"name": "r²SCAN+rVV10", "program": "dft", "known_error": "On layered crystals in our tests, it missed measured formation enthalpies by 0.08 eV per atom and volumes by 1.9% on average. Its competing phases and elements may have used any of our builds. Put on one zero, their energies agreed within 0.13 meV per atom in nine of ten, but about one magnetic run in fifty ended in another state."}, "notes": ["A learned potential took the relaxation's first steps, and DFT finished it. No distortion of lower symmetry was looked for, except any that an order of spins or orbitals brings, so the crystal may be unstable against one.", "In our tests the cohesive energies of 22 transition metals missed by 0.4 eV per atom on average, and a compound carries its elements' errors in proportion.", "The states at the Fermi level are averaged over about 0.1 eV.", "The formation energy is relative to fcc Cu, bcc V and orthorhombic S₈.", "Our list of phases has no other structure of this formula, so none was compared."], "structure": {"cell": {"a": 5.371, "c": 4.968}, "sites": [["Cu", "2e", 0.5, 0, 0], ["V", "1a", 0, 0, 0], ["S", "4n", 0.2362, 0.2362, 0.2462]], "relaxed_in": "r²SCAN+rVV10", "before_relaxation": {"source": "a calculated one from the Alexandria database", "space_group": "P-42m", "cell": {"a": 5.414, "c": 5.443}, "sites": [["Cu", "2e", 0.5, 0, 0], ["V", "1a", 0, 0, 0], ["S", "4n", 0.2321, 0.2321, 0.2316]]}}, "values": {"formation_energy_eV_per_atom": -0.591, "energy_above_hull_meV_per_atom": 98, "cohesive_energy_eV_per_atom": 4.23, "band_gap_eV": 0.0, "states_at_fermi_level_per_eV_per_atom": 0.58, "unenhanced_sommerfeld_coefficient_mJ_per_K2_per_mol_of_atoms": 1.36, "density_g_per_cm3": 3.55, "volume_Å3_per_atom": 20.47, "magnetic_order": "antiferromagnetic", "kind_of_order_is_decided_in_this_method": true, "net_moment_μB_per_formula_unit": 0.0, "dimensions_of_bonding": 2, "is_polar": false, "nearest_neighbours_Å": {"V–S": 2.17, "Cu–S": 2.26}, "neighbours": {"Cu": "4 S at 2.26 Å and 2 V at 2.69 Å [CuS₄ tetrahedron, angles 102 to 115°]", "V": "4 S at 2.17 Å and 4 Cu at 2.69 Å [VS₄ tetrahedron]", "S": "1 V at 2.17 Å and 2 Cu at 2.26 Å"}, "shortest_distances_of_other_pairs_Å": {"Cu–Cu": 3.8}, "lowest_mixture_of_other_formulas": [{"formula": "Cu3VS4", "space_group": "P-43m", "share_of_atoms": 0.762, "formation_energy_eV_per_atom": -0.698, "structure_is_from": "the Materials Project"}, {"formula": "VS4", "space_group": "C2/c", "share_of_atoms": 0.238, "formation_energy_eV_per_atom": -0.661, "structure_is_from": "the Materials Project"}], "energy_above_that_mixture_meV_per_atom": 98}, "notes_on_the_results": {"notes": ["The hull is built from a list of measured and predicted phases of these elements, in the same method. Most of those were relaxed by a learned potential and then loosely by DFT, which in a few left the potential's cell as it was. Unlike the crystal, the competing phases and elements weren't searched for opposed orders of spins that no one atom holds, which could lower some of them.", "Through its 4 S, Cu shares edges with 2 V, and corners with 4 Cu (Cu–S–Cu 114°). Through its 4 S, V shares edges with 4 Cu.", "The strongest bonds, judged by their lengths, form layers, and the shortest contact between those is S–S at 3.58 Å.", "Each spin is spread over several atoms or lies between them. The spin density's absolute value adds up to 0.94 μB per formula unit, and the moments within atomic spheres, without their signs, to 0.67. The state that counts as parallel spins has a net moment of 0.67 μB per formula unit. DFT often gives a metal weak moments that the real one lacks, so this one's may not be real."]}, "run_times": {"relaxation_and_ground_state": ["The learned potential PET-OMat, first guess at the structure, which DFT may not use (7 atoms): 10 s on 4 vCPUs (AMD EPYC).", "r²SCAN+rVV10 single point, 6 runs (7 atoms): from 8 s (54 k-points, spin-polarised) to 31 s (250 k-points, spin-polarised, light settings) on 4 vCPUs (AMD EPYC), summing to 1.8 min.", "r²SCAN+rVV10 single point, 4 runs (14 atoms, spin-polarised, light settings): from 11 s to 22 s (both of those: 128 k-points) on 16 vCPUs (AMD EPYC), summing to 69 s.", "r²SCAN+rVV10 relaxation, 5 runs (7 atoms): from 9 s (250 k-points, spin-polarised, 2 steps) to 29 s (600 k-points, spin-polarised, 5 steps) on 16 vCPUs (AMD EPYC), summing to 76 s.", "r²SCAN+rVV10 relaxation (7 atoms, 250 k-points, 7 steps): 23 s on 4 vCPUs (AMD EPYC).", "r²SCAN+rVV10 single point, 16 runs (spin-polarised): from 7 s (7 atoms, 96 k-points, light settings) to 2.7 min (14 atoms, 300 k-points) on 4 vCPUs (Intel Xeon), summing to 11 min.", "r²SCAN+rVV10 relaxation (14 atoms, 300 k-points, spin-polarised, 5 steps): 3.7 min on 4 vCPUs (Intel Xeon).", "r²SCAN+rVV10 single point with band energies (14 atoms, 300 k-points, bands at 97 k-points, spin-polarised): 93 s on 4 vCPUs (Intel Xeon).", "Together these used 1.9 vCPU-hours."]}}